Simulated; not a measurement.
{"formula": "Tb7NiI12", "space_group": "R-3", "property": "relaxed structure and formation energy", "method": {"name": "r²SCAN+rVV10", "program": "our DFT code"}, "notes": ["A learned potential took the relaxation's first steps, and DFT finished it. No distortion of lower symmetry was looked for, except any that an order of spins or orbitals brings, so the crystal may be unstable against one.", "The hull is built from a list of measured and predicted phases of these elements, in the same method. Most of those were relaxed by a learned potential and then loosely by DFT, which in a few left the potential's cell as it was.", "A label such as Tb1 counts that element's sites, in the structure's order.", "Our list of phases has no other structure of this formula, so none was compared.", "Tb is calculated as trivalent, with its 4f electrons held in the core, so their moment and levels are left out. Its PAW file is pslibrary's, regenerated with an added f projector that was set by agreement with VASP.", "Holding 4f in the core leaves false steps in formation energy from one lanthanide to the next. The energy above the hull mostly cancels these steps. A frozen 4f shell overstates the lanthanides' contraction.", "r²SCAN+rVV10 can choose the wrong magnetic order, or give one to a crystal that really has none."], "caution": "Some of these results are doubtful; see the notes after them.", "values": {"formation_energy_eV_per_atom": -1.428, "energy_above_hull_meV_per_atom": 0, "band_gap_eV": 0.07, "gap_is_direct": false, "least_direct_gap_eV": 0.25, "density_g_per_cm3": 6.24, "volume_Å3_per_atom": 35.83, "magnetic_order_without_4f_moments": "antiferromagnetic", "kind_of_order_is_decided_in_this_method": false, "net_moment_without_4f_moments_μB_per_formula_unit": 0.0, "dimensions_of_bonding": 3, "is_polar": false, "nearest_neighbours_Å": {"Tb–Ni": 2.63, "Tb–I": 3.06}, "neighbours": {"Tb1": "6 I at 3.06 Å [TbI₆ octahedron, angles 87 to 93°]", "Tb2": "1 Ni at 2.63 Å, 5 I at 3.10 to 3.30 Å and 4 Tb (2 at 3.72 and 2 at 3.73 Å)", "Ni": "6 Tb at 2.63 Å [octahedron]", "I1": "3 Tb (1 at 3.10, 1 at 3.14 and 1 at 3.30 Å)", "I2": "3 Tb (1 at 3.06 and 2 at 3.15 Å)"}, "lowest_mixture_of_other_formulas": [{"formula": "Tb6NiI10", "space_group": "P-1", "share_of_atoms": 0.85, "formation_energy_eV_per_atom": -1.416, "structure_is_by_analogy": true}, {"formula": "TbI2", "space_group": "R3m", "share_of_atoms": 0.15, "formation_energy_eV_per_atom": -1.499, "structure_is_from": "Alexandria"}], "energy_above_that_mixture_meV_per_atom": 0}, "structure": {"cell": {"a": 15.399, "c": 10.468}, "sites": [["Tb", "3a", 0, 0, 0], ["Tb", "18f", 0.0435, 0.1563, 0.3552], ["Ni", "3b", 0, 0, 0.5], ["I", "18f", 0.0181, 0.5864, 0.1618], ["I", "18f", 0.0525, 0.1869, 0.8409]], "relaxed_in": "r²SCAN+rVV10", "before_relaxation": {"source": "a calculated one from the Materials Project", "space_group": "R-3", "cell": {"a": 15.605, "c": 10.619}, "sites": [["Tb", "3a", 0, 0, 0], ["Tb", "18f", 0.043, 0.1549, 0.3574], ["Ni", "3b", 0, 0, 0.5], ["I", "18f", 0.0197, 0.5857, 0.161], ["I", "18f", 0.0517, 0.1833, 0.8391]]}}, "notes_on_the_results": {"notes": ["Its only moments lie outside the 4f shells of Tb. The real crystal's order would be set by the 4f moments, which are left out.", "Through its 6 I, Tb1 shares edges with 6 Tb. Through its 5 I, Tb2 shares edges with 2 Tb, and corners with 6 Tb (Tb–I–Tb 73 to 172°). That count leaves out Ni.", "The formation energy is relative to hcp Tb (taken without spin, though weak 5d moments would lower that metal by about 20 meV per atom in r²SCAN with 4f frozen), ferromagnetic fcc Ni and solid I₂.", "The relaxed crystal is itself among the listed phases, one from the Materials Project, and the Materials Project or the COD lists a sample in its space group.", "The magnetic order is undecided, since the lowest states are too close to rank with confidence. The spins lie 9.6 Å or more apart and hardly couple, so they would be paramagnetic at all but the lowest temperatures.", "Its gap is called direct or indirect in the zone of the magnetic cell, which is twice as large as the crystal's primitive cell and folds its bands. The calculation leaves out spin–orbit coupling, which may narrow or close its gap. In our tests on 207 iodides, it took 0.2 eV off the gap in the median, and up to 0.5.", "A further run with spin–orbit coupling gave no result, since in it the electrons did not reach self-consistency.", "In r²SCAN+rVV10, a gap as narrow as this crystal's is often half the real one, or less."], "on_the_method": {"known_error": "On compounds with a large volume per atom in our tests, it missed measured formation enthalpies by 0.06 eV per atom and volumes by 1.7% on average. Its competing phases and elements may have used any of our builds. Put on one zero, their energies agreed within 0.13 meV per atom in nine of ten, but about one magnetic run in fifty ended in another state."}}, "run_times": {"relaxation_and_ground_state": ["The learned potential PET-OMat, first guess at the structure, which DFT may not use (20 atoms): 11 s on 4 vCPUs (AMD EPYC).", "Our DFT code, r²SCAN+rVV10 single point, 12 runs: from 12 s (20 atoms, 54 k-points, light settings) to 94 s (40 atoms, 32 k-points, spin-polarised, light settings) on 16 vCPUs (AMD EPYC), summing to 7.3 min.", "Our DFT code, r²SCAN+rVV10 relaxation, 4 runs (spin-polarised): from 33 s (20 atoms, 3×3×3 k-mesh, 6 steps) to 3.7 min (40 atoms, 80 k-points, 2 steps) on 16 vCPUs (AMD EPYC), summing to 6.2 min.", "Our DFT code, r²SCAN+rVV10 single point with band energies, 3 runs (40 atoms, 80 k-points, spin-polarised): from 4.3 min (bands at 30 k-points) to 6.8 min (bands at 114 k-points) on 16 vCPUs (AMD EPYC), summing to 17 min."]}}